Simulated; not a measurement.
{"formula": "CaLaAgSe3", "space_group": "Cmcm", "property": "band gap", "method": {"name": "HSE06, without phonons or spin–orbit coupling, but for the values that name the coupling", "program": "dft", "known_error": "In our tests on 80 compounds of Cu or Ag, HSE06 missed the measured gap by 0.35 eV on average, and was usually too narrow."}, "notes": ["HSE06's band edges were sought on its k-mesh, at points where the ground state's bands lie at or near their edges, and where its own levels pointed to a narrower gap. So a place that symmetry doesn't fix is usually taken from those bands, and is only rough.", "Coordinates of k are in the reciprocal axes of the conventional cell."], "values": {"band_gap_eV": 2.17, "gap_type": "indirect", "valence_top_at": "Γ", "conduction_bottom_at": "zone-boundary point k = (0, 1, 0)", "least_direct_gap_eV": 2.4, "least_direct_gap_at": "near k = (0, 0.5, 0)", "band_gap_with_spin_orbit_eV": 2.13}, "structure": {"cell": {"a": 4.165, "b": 13.494, "c": 11.115}, "sites": [["Ag", "4c", 0, 0.4792, 0.25], ["Ca", "4c", 0, 0.7593, 0.25], ["La", "4a", 0, 0, 0], ["Se", "4c", 0, 0.101, 0.25], ["Se", "8f", 0, 0.3515, 0.0736]], "relaxed_in": "r²SCAN+rVV10", "starting_structure": "a calculated one from the Alexandria database"}, "ground_state": {"method": "r²SCAN+rVV10", "program": "dft", "energy_above_hull_meV_per_atom": 83, "band_gap_eV": 1.8, "magnetic_order": "none"}, "notes_on_the_results": {"notes": ["The gap with spin–orbit coupling is HSE06's, less the 0.04 eV that the coupling takes from the gap in r²SCAN on this structure."]}, "run_times": {"this_property": ["HSE06 single point with band energies (12 atoms, 48 k-points, bands at 2 k-points): 44 s on 16 vCPUs (AMD EPYC).", "r²SCAN single point, 2 runs (12 atoms): 13 s (40 k-points) and 22 s (144 k-points) on 4 vCPUs (AMD EPYC).", "r²SCAN single point with band energies, 2 runs (12 atoms, 40 k-points): 16 s (bands at 16 k-points) and 27 s (bands at 52 k-points) on 4 vCPUs (AMD EPYC).", "r²SCAN+SOC single point with band energies (12 atoms, 40 k-points, with a search for the band edges over many further k-points): 33 s on 16 vCPUs (AMD EPYC).", "Together these used 26 vCPU-minutes.", "Of these, the runs added for a study of the band edges with spin–orbit coupling (methods run: r²SCAN, r²SCAN+SOC) used 14 vCPU-minutes.", "A calculation may also rest on runs that weren't added for it."]}}